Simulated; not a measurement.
{"formula": "Ti9ZnIn2", "space_group": "P4/mmm", "property": "magnetic moments under pressure", "method": {"name": "r²SCAN, from cells of slightly less and more volume with the shape and atoms relaxed, at 0 K", "program": "dft", "known_error": "In our tests of r²SCAN on three strongly magnetic metals, the net moment's fall with pressure was within 12% of the measured one in two of them, but three times too small in YFe₂, and in 29 crystals whose d ln m/d ln V was 1 or more, another meta-GGA found no magnetic order in half, and typically differed by a factor of two in the rest."}, "notes": ["The remaining notes are on the crystal's structure and ground state.", "r²SCAN can give a metal moments that are too large, or that the real one lacks, and can choose the wrong order."], "values": {"log_moment_slope_with_log_volume": 0.72, "hydrostatic_bulk_modulus_GPa": 102}, "structure": {"cell": {"a": 4.17, "c": 12.421}, "sites": [["Ti", "1a", 0, 0, 0], ["Ti", "2e", 0, 0.5, 0.5], ["Ti", "2g", 0, 0, 0.3269], ["Ti", "4i", 0, 0.5, 0.1563], ["Zn", "1c", 0.5, 0.5, 0], ["In", "2h", 0.5, 0.5, 0.3287]], "relaxed_in": "r²SCAN", "starting_structure": "a calculated one from the Alexandria database"}, "ground_state": {"method": "r²SCAN", "program": "dft", "energy_above_hull_meV_per_atom": 18, "magnetic_order": "ferromagnetic"}, "notes_on_the_results": {"notes": ["With 2% less and more volume (steps of 0.02 in ln V), and the shape and atoms relaxed, in the same magnetic order, the pressure changes by +2.12 and −1.96 GPa, which is a bulk modulus of 102 GPa. Each 1% of volume changes a by 0.30% and c by 0.40%.", "The integral of the spin density's size, which is 1.15 μB per atom, changes by −1.52% when squeezed and by +1.37% when stretched, so d ln m/d ln V is 0.72. The net moment changes by −0.172 and +0.151 μB per formula unit."]}, "run_times": {"this_property": ["r²SCAN relaxation in a fixed cell, 7 runs (12 atoms, 392 k-points, spin-polarised): from 40 s (3 steps) to 74 s (4 steps) on 16 vCPUs (Intel Xeon), summing to 5.7 min."]}}